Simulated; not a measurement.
{"formula": "Ca2TiO4", "space_group": "Pnma", "property": "point defect", "of": {"defect": "interstitial Ti"}, "method": {"name": "r²SCAN supercell at one k-point, searched from several starting structures in PBEsol, relaxed in VASP, given its energies by single points in our DFT code, corrected for its size, and set against HSE06's band edges", "program": "VASP 6.6.1 for the supercells' structures, with our DFT code for their energies, our DFT code for the band edges and the permittivity, and pydefect 0.10.1 for the correction", "known_error": "This sort of defect wasn't checked systematically, but donors' levels deeper than 0.1 eV were 0.4 eV from measured ones on average, and anion vacancies' 0.6 eV; formation energies were 0.5 eV off for Schottky and Frenkel pairs, nearly all in halides, and a like calculation of neutral oxygen vacancies was 0.8 eV off. All those tests but the oxygen vacancies' had VASP's energies for the supercells, and not our DFT code's. The cells weren't relaxed again in our DFT code, which would usually change the energies only slightly. A capture's relaxation and emission peak are more sensitive to that."}, "notes": ["Charges from +4 to 0 were calculated, in a supercell of 112 atoms whose images lie 12.7 Å apart. There, at one mean-value k-point, away from Γ, VASP relaxed 17 defect structures with PBEsol, and then, with r²SCAN, the best at each charge that the defect held. A relaxation stops, often at its first step in the second functional, once it is predicted to gain under 4 meV more in the first or 8 meV in the second, and that gain is counted. One that runs out of steps may have up to 50 meV left. The size correction (after Kumagai and Oba) uses a static permittivity of 8.2 to 8.6 by axis.", "The remaining notes are on the crystal's structure and ground state.", "In a wide-gap oxide of Ti, V, Nb, Ta, Mo or W, the gap in r²SCAN is typically 0 to 15% below the measured edge of absorption, by our tests."], "caution": "Some of these results are doubtful; see the notes after them.", "structure": {"cell": {"a": 11.356, "b": 6.754, "c": 5.39}, "sites": [["Ca", "4a", 0, 0, 0], ["Ca", "4c", 0.2223, 0.25, 0.4929], ["Ti", "4c", 0.4038, 0.25, 0.9351], ["O", "4c", 0.0479, 0.25, 0.7152], ["O", "4c", 0.4071, 0.25, 0.2755], ["O", "8d", 0.1633, 0.5397, 0.2802]], "relaxed_in": "r²SCAN", "starting_structure": "a guess, made by putting other elements into another crystal's structure, and relaxing or resizing it with learned potentials"}, "values": {"host_band_gap_eV": 5.83, "stable_charges": [4, 3, 2, 1, 0], "further_charges_may_be_stable": true, "transition_levels": [{"charges": "+4/+3", "above_valence_band_eV": 2.46, "below_conduction_band_eV": 3.37}, {"charges": "+3/+2", "above_valence_band_eV": 3.45, "below_conduction_band_eV": 2.39}, {"charges": "+2/+1", "above_valence_band_eV": 4.04, "below_conduction_band_eV": 1.8}, {"charges": "+1/0", "above_valence_band_eV": 5.1, "below_conduction_band_eV": 0.73}], "formation_energy_with_fermi_level_at_valence_band_top_eV": {"+4": -11.03, "+3": -8.57, "+2": -5.13, "+1": -1.09, "0": 4.0}, "formation_energy_with_fermi_level_in_mid_gap_eV": 0.17, "growth_for_these_energies": {"favours_the_defect": "most", "chemical_potentials_from_elements_at_0_K_eV": {"Ti": -0.39}, "in_equilibrium_with": ["solid CaO from the Materials Project", "solid TiO from the Materials Project"]}, "opposite_growth": {"chemical_potentials_from_elements_at_0_K_eV": {"Ti": -8.63}, "in_equilibrium_with": ["O₂ gas at 1000 K and 1 bar", "solid CaO from the Materials Project"], "adds_to_formation_energy_eV": 8.24}, "unpaired_electrons": {"+4": 0, "+3": 1, "+2": null, "+1": 3, "0": 2}, "capture_of_a_carrier": {"charge_before": 4, "captures": "electron", "zero_phonon_line_eV": 3.37, "relaxation_energy_eV": 1.03, "mean_phonon_energy_meV": 69, "huang_rhys_factor": 15.0, "classical_barrier_to_nonradiative_capture_eV": 1.33, "emission_peak_if_radiative_eV": 2.34, "emission_width_at_300_K_eV": 0.67}}, "ground_state": {"method": "r²SCAN", "program": "our DFT code", "energy_above_hull_meV_per_atom": 0, "magnetic_order": "none"}, "notes_on_the_results": {"notes": ["Those differ slightly, which adds to the error of any difference between the runs, and can by itself fail a check.", "Aligned by the mean electrostatic potential, HSE06's valence-band top lies 0.69 eV below r²SCAN's, and its conduction-band bottom 0.40 eV above r²SCAN's, whose gap is 4.74 eV with the supercell's settings. Unless it is said below, a deep level stays put while those edges move, so its depth changes by that edge's shift.", "The formation energies and levels are from single points in our DFT code with r²SCAN, at the same k-point, on the structures that VASP relaxed: the perfect cell's and the defect's at charges of +4, +3, +2, +1 and 0. The elements' energies are our DFT code's too, as the chemical potentials are. The structures, the spins, the orbitals that decide which states count and the relaxation that follows a capture are VASP's. So are r²SCAN's own gap and band edges above, and the energy by which the perfect crystal traps a carrier, which therefore compares only roughly with the energies here.", "At a charge of +4, it has 4 O at 1.83 Å, and one Ca atom has moved 1.6 Å away from it. At a charge of +3, with one unpaired electron and 87% of the atoms' spin on one Ti, it has 4 O at 1.90 to 1.95 Å, and one Ca atom has moved 1.5 Å away from it. At a charge of +2, with two unpaired electrons and 83% of the atoms' spin on one Ti, it has 6 O at 2.12 to 2.51 Å and 1 Ti at 2.52 Å. At a charge of +1, with three unpaired electrons and 73% of the atoms' spin on one Ti, it has 6 O at 2.23 to 2.51 Å and 1 Ti at 2.46 Å. At a charge of 0, with two unpaired electrons and 60% of the atoms' spin on one Ti, it has 6 O at 2.25 to 2.51 Å and 1 Ti at 2.44 Å.", "From its element at 0 K, whatever else that would form, it costs 0.39 eV less.", "At a charge of +4 the defect can capture an electron from the conduction-band bottom, which frees 3.37 eV. The atoms then move, and give 1.03 eV to phonons, so the emission peaks at 2.34 eV. Of that relaxation, 0.34 eV is the correction for the cell's size, mostly for the ions' polarisation beyond it. The motion and its forces are only those within the cell. By the forces that set off that motion, the phonons' mean energy is 69 meV, and so the Huang–Rhys factor is 15. That makes the band 0.63 eV wide at half its height in the cold, and 0.67 eV at 300 K. The two states' parabolas cross 1.3 eV up, which is the classical barrier to capture without light. Any error in HSE06's gap passes into these energies. Stiff modes rule the phonons' mean energy, so the Huang–Rhys factor is a lower bound. This isn't the light of a transition within Ti's own d or f shells, which wasn't calculated. The electron is taken from its band's edge, though by this method it first traps itself in this crystal, by 0.63 eV, which would lower the zero-phonon line by as much. In our tests in GaN, this method's emission peaks were 0.15 to 0.9 eV too low.", "Where Ti has a partly filled d or f shell, its levels are less sure, since r²SCAN misplaces such a shell. The spin isn't settled, since with no unpaired electrons the charge of +2 lies only about 0.13 eV higher than with two. No run was made at a negative charge, since the search stops where PBEsol shows no level of the defect's own for more electrons, so such a state isn't ruled out.", "O₂ is taken as no richer than at 1000 K and 1 bar, and all else is at 0 K. With the Fermi level less than 2.86 eV above the valence-band top its energy is below zero, so it would form until it had pushed the Fermi level back.", "The size correction reaches 3.4 eV, so the energy at a charge of +4 and +3 is less sure. Each charge's spin was chosen at a k-point that splits degenerate levels, and in PBEsol unless another came close there, so a higher one may be the true one. Only its likeliest places were calculated, so a lower one may have been missed. Only the nearest neighbours are listed, so longer bonds may be left out. In such a compound of Ti, HSE06's gap may be too wide as well as too narrow, and the levels' depths err with it. The edges' error also passes into the formation energies of charged states, and of those with a shallow or localised carrier."]}, "run_times": {"this_property": ["Our DFT code, r²SCAN single point (28 atoms, 24 k-points): 15 s on 4 vCPUs (AMD EPYC).", "Our DFT code, HSE06 single point (28 atoms, 18 k-points): 84 s on 16 vCPUs (AMD EPYC).", "Our DFT code, r²SCAN single point with band energies (28 atoms, 64 k-points, bands at 4 k-points): 12 s on 16 vCPUs (AMD EPYC).", "Our DFT code, r²SCAN DFPT Γ-point phonons, permittivity and Born charges with their ground state (28 atoms, 24 k-points, further k-points of its own for the field's response): 58 s on 16 vCPUs (AMD EPYC).", "pydefect, finite-size charge corrections, 23 runs: 2 to 4 s each on 4 vCPUs (AMD EPYC), summing to 62 s.", "Our DFT code, r²SCAN single point, 6 runs (1 k-point): from 1.8 min (112 atoms) to 19 min (113 atoms, spin-polarised, charged cell) on 4 vCPUs (Intel Xeon), summing to 62 min.", "Its runs, timed or not, include those on the perfect crystal, and any on an element, but not those behind its hull of competing phases."]}}